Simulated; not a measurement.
{"formula": "Ag5(AsO4)F2", "space_group": "Amm2", "property": "effective masses", "method": {"name": "r²SCAN without spin–orbit coupling or phonons, as the bare bands' conductivity masses, averaged over each edge's carriers at 300 K", "program": "The DFT code and BoltzTraP2 26.3.1", "known_error": "Our tests don't cover masses that fail their checks, or that are from a gap under 0.1 eV."}, "notes": ["Carrier masses, by BoltzTraP2 on the DFT code's bands in r²SCAN without spin–orbit coupling, whose gap is 0.09 eV. They are averaged over the carriers in all of a band edge's valleys at 300 K, with one relaxation time. Below, k is in the reciprocal axes of the conventional cell. The figures in these notes are only a guide, and aren't given as values.", "The remaining notes are on the crystal's structure and ground state.", "r²SCAN puts Cu's and Ag's filled d levels too high, so such a compound's gap is typically 0.8 to 1.5 eV too narrow, and can close."], "caution": "Some of these results are doubtful; see the notes after them.", "values": {"electron_mass_mₑ": null, "hole_mass_mₑ": null}, "structure": {"cell": {"a": 6.999, "b": 8.876, "c": 5.589}, "sites": [["Ag", "2a", 0, 0, 0], ["Ag", "8f", 0.2524, 0.1676, 0.3994], ["As", "2b", 0.5, 0, 0.8868], ["O", "4c", 0.3073, 0, 0.0715], ["O", "4e", 0.5, 0.1576, 0.7152], ["F", "4d", 0, 0.1876, 0.6691]], "relaxed_in": "r²SCAN", "starting_structure": "a calculated one from the Alexandria database"}, "ground_state": {"method": "r²SCAN", "program": "dft", "energy_above_hull_meV_per_atom": 24, "magnetic_order": "none"}, "notes_on_the_results": {"notes": ["Electrons, whose edge lies at Γ: 0.28 mₑ along a, 0.37 along c and 0.43 along b, with a harmonic mean of 0.35. Their density-of-states mass, with all bands and valleys, is 0.35 mₑ. At the edge's own wavevector, the next band lies 4.37 eV higher. Among the states within 0.1 eV of the edge, that vertical distance falls to about 3.78 eV.", "Holes, whose edge lies at a point near k = (0.5, 0.01, 0.6): 0.98 mₑ along a, 2.35 along c and 17.2 along b, with a harmonic mean of 1.99. Their density-of-states mass, with all bands and valleys, is 5.60 mₑ. At the edge's own wavevector, the next band lies 0.50 eV lower. Among the states within 0.1 eV of the edge, that vertical distance falls to about 0.40 eV.", "With a gap under 0.1 eV the masses are unsure, since a slight error in the levels could close it, or change a light mass greatly."]}, "run_times": {"this_property": ["r²SCAN single point with band energies, 6 runs (12 atoms, 240 k-points): from 13 s (bands at 63 k-points) to 26 s (bands at 320 k-points) on 16 vCPUs (AMD EPYC), summing to 2.0 min.", "r²SCAN single point with band energies (12 atoms, 240 k-points, bands at 1 k-point): 21 s on 4 vCPUs (AMD EPYC).", "BoltzTraP2, band interpolation and Boltzmann transport (12 atoms, 4 bands, 646 irreducible k-points): 34 s on 4 vCPUs (AMD EPYC).", "Together these used 35 vCPU-minutes."]}}